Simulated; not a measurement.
{"formula": "SrAl2O4", "space_group": "C2", "property": "lattice thermal conductivity", "of": {"temperature_K": 300}, "method": {"name": "harmonic phonons by finite displacements in r²SCAN", "program": "Our DFT code for the forces and phonopy 4.13 for the interpolation, with our own scripts for the force constants and sums", "known_error": "In our tests of r²SCAN, 11 of 136 crystals with a measured structure had an imaginary mode, and in 7 crystals whose lowest mode was at 20i to 73i cm⁻¹, VASP's lay within 9 cm⁻¹ of it."}, "notes": ["Wavevectors q are in the reciprocal axes of the conventional cell.", "The remaining notes are on the crystal's structure and ground state.", "The gap in r²SCAN is typically 20 to 30% too narrow, by our tests."], "caution": "The crystal's structure or ground state is in some doubt; see the notes after the results.", "structure": {"cell": {"a": 8.974, "b": 5.069, "c": 8.502, "beta": 93.64}, "sites": [["Sr", "4c", 0.0126, 0, 0.2413], ["Al", "4c", 0.1659, 0.4799, 0.5529], ["Al", "4c", 0.1671, 0.5339, 0.9437], ["O", "2a", 0, 0.6722, 0], ["O", "2b", 0, 0.3044, 0.5], ["O", "4c", 0.1667, 0.6128, 0.7434], ["O", "4c", 0.1735, 0.1909, 0.9699], ["O", "4c", 0.1867, 0.7507, 0.4295]], "relaxed_in": "r²SCAN", "starting_structure": "a calculated one from the Materials Project"}, "values": {"conductivity_W_per_m_K": null}, "ground_state": {"method": "r²SCAN", "program": "our DFT code", "energy_above_hull_meV_per_atom": 15, "magnetic_order": "none"}, "notes_on_the_results": {"notes": ["No conductivity was calculated, since the Boltzmann equation needs every phonon to be real.", "There are imaginary modes at 1 of the 6 wavevectors that were calculated. The lowest calculated mode is 25i cm⁻¹ at q = (1/2, 1/2, 0). It has 49% of its kinetic energy on O and 41% on Sr. O moves furthest. So the crystal would distort at 0 K, unless zero-point motion prevents it. Heat can make such a structure stable, which harmonic phonons can't show.", "The remaining notes are on the crystal's structure and ground state.", "The crystal lies 15 meV per atom above another structure of this formula, a measured one (COD 2002284) in space group P2_1."]}, "run_times": {"this_property": ["Our DFT code, r²SCAN single point, 45 runs (14 atoms, 64 k-points): 12 to 48 s each on 4 vCPUs (AMD EPYC), summing to 16 min.", "Our DFT code, r²SCAN single point, 148 runs (28 atoms, 32 k-points): 7 to 20 s each on 16 vCPUs, summing to 26 min.", "Our DFT code, r²SCAN DFPT permittivity and Born charges with their ground state (14 atoms, 48 k-points, further k-points of its own for the field's response): 10 s on 16 vCPUs (AMD EPYC).", "phonopy, phonon spectrum and thermal properties from given force constants (14 atoms): 19 s on 4 vCPUs (Intel Xeon).", "phonopy, phonon density of states from given force constants (14 atoms): 8 s on 4 vCPUs (Intel Xeon).", "Together these used 8.2 vCPU-hours."]}}